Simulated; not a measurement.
{"formula": "Mn2Sb", "space_group": "P4/nmm", "property": "relaxed structure and ground state", "method": {"name": "revPBE", "program": "dft", "in_general": "The crystal is relaxed with density functional theory in a plane-wave PAW code, using revPBE, a GGA functional, with spin. DFT starts from a learned potential's guess (PET-MAD or PET-OMat) where that lies near the starting structure, and from the starting structure too where the guess goes far. A few collinear magnetic orders are tried wherever a moment survives, and the relaxation keeps the starting symmetry unless such an order lowers it. All this is at 0 K, for perfectly ordered crystals, without zero-point energy, spin–orbit coupling, a Hubbard U or long-range dispersion forces."}, "values": {"volume_Å3_per_atom": 17.21, "density_g_per_cm3": 7.45, "formation_energy_eV_per_atom": 0.01, "band_gap_eV": 0.0, "magnetic_order": "ferrimagnetic", "net_spin_moment_μB_per_formula_unit": 1.25, "largest_atomic_spin_moment_μB": 3.56}, "structure": {"origin_choice": 2, "cell": {"a": 3.974, "c": 6.539}, "sites": [["Mn", "2a", 0.75, 0.25, 0], ["Mn", "2c", 0.25, 0.25, 0.2797], ["Sb", "2c", 0.25, 0.25, 0.7084]], "relaxed_in": "revPBE", "starting_structure": "a measured one from the Crystallography Open Database", "before_relaxation": {"space_group": "P4/nmm", "origin_choice": 2, "cell": {"a": 4.078, "c": 6.557}, "sites": [["Mn", "2a", 0.75, 0.25, 0], ["Mn", "2c", 0.25, 0.25, 0.2897], ["Sb", "2c", 0.25, 0.25, 0.7207]]}}, "measured": ["Measured at an unlisted temperature: a = 4.078 Å and c = 6.557 Å (Zeitschrift für Kristallographie 171, 23, 1985; COD 9008320). The relaxed volume is 5.3% smaller. In the measured cell, the relaxed fractional coordinates put every atom within 0.09 Å of its measured place."], "notes_on_the_results": {"notes": ["Relaxed Mn₂Sb: space group P4/nmm, 6 atoms in the primitive cell, 17.21 Å³ per atom, 7.45 g/cm³", "Neighbours: Mn1 has 8 Mn (4 at 2.70 and 4 at 2.81 Å) and 4 Sb at 2.75 Å [cuboctahedron]. Mn2 has 4 Mn at 2.70 Å and 5 Sb (1 at 2.80 and 4 at 2.81 Å). Sb has 9 Mn (4 at 2.75, 1 at 2.80 and 4 at 2.81 Å). The shortest Sb–Sb distance is 3.91 Å.", "Formation energy: 0.010 eV per atom, from α-Mn (space group I-43m, taken as ferrimagnetic, unlike the real metal) and rhombohedral Sb (space group R-3m).", "Magnetism: ferrimagnetic, with a net moment of 1.25 μB per formula unit (μ₀M = 0.282 T). Spins are opposed in all of the Mn1–Mn2 pairs at 2.70 Å and in none of the Mn1–Mn1 pairs at 2.81 Å. The moments within atomic spheres, whose radii are about 0.4 of each atom's shortest bond and so grow with it, are Mn1 −2.43, Mn2 3.56 μB.", "This is the lowest state found from 20 collinear starts. On one structure close to the final one, rougher runs with fewer k-points give the states these energies in meV per Mn, by the share of pairs that are opposed: this order (all of Mn1–Mn2 at 2.70 Å and none of Mn2–Mn2 at 4.03 Å), −131; all of Mn1–Mn2 at 2.70 Å and all of Mn2–Mn2 at 4.03 Å, −98; half of Mn1–Mn2 at 2.70 Å and half of Mn2–Mn2 at 4.03 Å, −17.1; parallel, 0. With each relaxed and with the full k-points, this state lies 119 meV per Mn below parallel spins. The list leaves out further states, from −14.3 up.", "Band gap (revPBE): none, so it is a metal. The density of states at the Fermi level, averaged over about 0.1 eV, is 0.65 per eV per atom. Its spin polarisation is 31%, in favour of the majority spin."]}, "run_times": {"this_calculation": ["revPBE single point, 25 runs (spin-polarised): from 4 s (6 atoms, 96 k-points) to 12 s (12 atoms, 144 k-points, light settings) on 4 vCPUs (AMD EPYC), summing to 3.4 min.", "revPBE relaxation, 2 runs (6 atoms, 384 k-points, spin-polarised): 11 s (6 steps) and 18 s (9 steps) on 4 vCPUs (AMD EPYC).", "revPBE relaxation (12 atoms, 192 k-points, spin-polarised, 9 steps): 46 s on 16 vCPUs (AMD EPYC).", "revPBE single point with band energies (6 atoms, 810 k-points, bands at 205 k-points, spin-polarised): 13 s on 4 vCPUs (AMD EPYC).", "Together these used 29 vCPU-minutes."]}}